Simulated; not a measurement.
{"formula": "W7Cr", "space_group": "R-3m", "property": "relaxed structure and formation energy", "method": {"name": "r²SCAN", "program": "dft", "known_error": "On alloys and other crystals with few anions or none in our tests, it missed measured formation enthalpies by 0.05 eV per atom and volumes by 1.5% on average. Its competing phases and elements may have used any of our builds. Put on one zero, their energies agreed within 0.13 meV per atom in nine of ten, but about one magnetic run in fifty ended in another state."}, "notes": ["A learned potential took the relaxation's first steps, and DFT finished it. No distortion of lower symmetry was looked for, except any that an order of spins or orbitals brings, so the crystal may be unstable against one.", "The values with spin–orbit coupling rest on a further run, with no atom moved. All the others leave it out.", "The hull is built from a list of measured and predicted phases of these elements, in the same method. Most of those were relaxed by a learned potential and then loosely by DFT, which in a few left the potential's cell as it was.", "In our tests the cohesive energies of 22 transition metals missed by 0.4 eV per atom on average, and a compound carries its elements' errors in proportion.", "The states at the Fermi level are averaged over about 0.1 eV.", "A label such as W1 counts that element's sites, in the structure's order.", "The formation energy is relative to bcc W and antiferromagnetic bcc Cr.", "Our list of phases has no other structure of this formula, so none was compared.", "r²SCAN puts the magnetic metals Cr, Fe and Co too low in energy beside many of their compounds, so one that has been made can seem unstable, most of all where that element is among its competing phases. In our tests, the formation energies of CoSb, Co₂P, Zr₂Co, HfCo₂, FeGe, FeSi and Cr₃Si lay about 0.1 to 0.2 eV per atom above measured ones, but those of Pt's alloys with Cr or Fe (CrPt₃, FePt, FePt₃ and Fe₃Pt) lay about as far below."], "structure": {"cell": {"a": 8.861, "c": 10.887}, "sites": [["W", "6c", 0, 0, 0.1271], ["W", "18h", 0.1649, 0.8351, 0.4578], ["W", "18h", 0.1652, 0.8348, 0.7076], ["Cr", "6c", 0, 0, 0.3756]], "relaxed_in": "r²SCAN", "before_relaxation": {"source": "a calculated one from the Alexandria database", "space_group": "R-3m", "cell": {"a": 8.913, "c": 10.953}, "sites": [["W", "6c", 0, 0, 0.127], ["W", "18h", 0.1649, 0.8351, 0.4578], ["W", "18h", 0.1653, 0.8347, 0.7077], ["Cr", "6c", 0, 0, 0.3754]]}}, "values": {"formation_energy_eV_per_atom": 0.074, "energy_above_hull_meV_per_atom": 74, "cohesive_energy_eV_per_atom": 7.33, "band_gap_eV": 0.0, "states_at_fermi_level_per_eV_per_atom": 0.42, "unenhanced_sommerfeld_coefficient_mJ_per_K2_per_mol_of_atoms": 1.0, "density_g_per_cm3": 18.02, "volume_Å3_per_atom": 15.42, "magnetic_order": "none", "formation_energy_with_spin_orbit_eV_per_atom": 0.078, "band_gap_with_spin_orbit_eV": 0.0, "states_at_fermi_level_with_spin_orbit_per_eV_per_atom": 0.43, "dimensions_of_bonding": 3, "is_polar": false, "nearest_neighbours_Å": {"W–Cr": 2.68}, "neighbours": {"W1": "1 Cr at 2.71 Å and 13 W (7 at 2.73 to 2.77 and 6 at 3.11 to 3.16 Å)", "W2": "3 Cr (1 at 2.68, 1 at 3.11 and 1 at 3.16 Å) and 11 W (7 at 2.69 to 2.73 and 4 at 3.11 to 3.16 Å)", "W3": "1 Cr at 2.69 Å and 13 W (7 at 2.72 to 2.75 and 6 at 3.11 to 3.16 Å)", "Cr": "13 W (7 at 2.68 to 2.71 and 6 at 3.11 to 3.16 Å) and 1 Cr at 2.71 Å"}, "lowest_mixture_of_other_formulas": [{"formula": "W", "share_of_atoms": 0.875}, {"formula": "Cr", "share_of_atoms": 0.125}], "energy_above_that_mixture_meV_per_atom": 74}, "notes_on_the_results": {"notes": ["The relaxed crystal is itself among the listed phases, one from Alexandria.", "No lower state came from starting with parallel or opposed spins."]}, "run_times": {"relaxation_and_ground_state": ["The learned potential PET-OMat, first guess at the structure, which DFT may not use (16 atoms): 8 s on 4 vCPUs (AMD EPYC).", "r²SCAN single point, 9 runs (16 atoms): from 15 s (128 k-points, light settings) to 2.4 min (128 k-points, spin-polarised, light settings) on 4 vCPUs (Intel Xeon), summing to 7.7 min.", "r²SCAN single point, 7 runs: from 17 s (32 atoms, 4×4×4 k-mesh, spin-polarised, light settings) to 34 s (32 atoms, 64 k-points, spin-polarised, light settings) on 16 vCPUs, summing to 2.9 min.", "r²SCAN relaxation, 5 runs: from 10 s (16 atoms, 175 k-points, 4 steps) to 76 s (16 atoms, 128 k-points, spin-polarised, 8 steps) on 16 vCPUs (AMD EPYC), summing to 3.6 min.", "r²SCAN single point with band energies (16 atoms, 196 k-points, bands at 98 k-points): 13 s on 16 vCPUs (AMD EPYC).", "r²SCAN single point with density of states (16 atoms, 108 k-points, 864-point k-mesh for the density of states): 15 s on 16 vCPUs (Intel Xeon).", "r²SCAN+SOC single point with density of states (16 atoms, 108 k-points, 864-point k-mesh for the density of states): 27 s on 16 vCPUs (AMD EPYC).", "Together these used 2.5 vCPU-hours."]}}